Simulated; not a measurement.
{"material": "amorphous HfAl₂O₅", "defect": "interstitial C", "method": "These results are calculated by density functional theory, in the hybrid HSE06 unless a key names another functional. The film is modelled by 6 periodic cells, with no surface, which were chosen from 8 for a low energy and a wide gap. First the learned potential PET-MAD-S 1.6 quenched them from the melt at about 70 K/ps, with springs to keep hot anions from pairing. r²SCAN then aged each by keeping whichever of over 100 local disturbances lowered it, and r²SCAN+rVV10 relaxed it to zero stress. Plain r²SCAN then relaxed its atoms once more. Each site is a random hollow of a cell. The film only relaxes about the defect, and isn't melted or annealed with it, so an impurity that was there during growth may be bonded otherwise. The search can move the defect by a bond or more, and to another place at each charge. Our plane-wave PAW DFT code relaxed each charge at fixed volume and spin, first in r²SCAN (500 eV) from distorted starts and from the neighbouring charges' structures, and then in HSE06 (450 eV) from the best of those, at the k-point (¼, ¼, ¼), with Γ too for the band edges. Spin–orbit coupling and zero-point motion are left out. Charged cells have Kumagai and Oba's correction, and vertical levels that of Gake et al., both in our own code, with the film's dielectric constants from perturbation theory in r²SCAN, at Γ in one to three of its cells.", "known_error": "In our tests, mostly on vacancies, H and main-group guests in oxides and nitrides, a site's thermodynamic level in HSE06 moved by 0.05 eV in VASP at the same structures (root mean square), by 0.2 in a cell four times as large, and by 0.2 with 60% more starts, which moved a mean of six sites by 0.1. Most hardly moved, and a few by 1 eV or more. Those starts moved HSE06's vertical levels by 0.4 eV, and formation energies in both HSE06 and r²SCAN by 0.2, apart from two sites in Si₃N₄. Where we compared them, HSE06's gaps of such cells lay from about 1.5 eV under measured ones (SiO₂ and AlN) to about 1 over (Nb₂O₅), so whether a level near an edge is in a real film's gap isn't settled.", "check_against_measurements": "In HSE06, eleven vertical levels in amorphous oxides were 0.9 eV from measured absorption, photoemission and detrapping energies (root mean square), which misses our bar of 0.6, though an absorption also has the attraction that these leave out. The error in a change was 1.2 eV, against 2.1 for predicting none. HSE06's thermodynamic levels in two silicate glasses failed against redox potentials in melts: under 80% of pairs were in order, and changes were worse than predicting none. A melt compensates each charge and these cells don't, and the errors follow the defect's charge, by about 1 eV for each unit.", "definitions": "A level is the Fermi level at which two relaxed charges are equal in energy, whatever barrier lies between them. A vertical level keeps the atoms of its first charge, and has no attraction between electron and hole. Each method's edges are its own highest filled and lowest empty levels of the same cell with nothing added. They can be tail states, and they and the film's own traps can lie on the miscoordinated atoms that a fast quench leaves. U is the level at which a charge gains an electron less that at which it loses one. It is given only at sites where every carrier is on or beside the defect, and the spin on the C changes in both steps with no bond between anions made or broken, so its mean needn't be the difference of the mean levels. A carrier counts as spread if under about half of it lies in a sphere of 15 atoms' volume. So small a cell can't hold a shallow, hydrogen-like state. A state with no unpaired electron is spin-restricted. Each method has its own state of each charge, which is the lowest that it found, except that one with a spread carrier has to be 0.7 eV lower to count, and one with a carrier trapped elsewhere 0.5 eV. Charges that weren't tried can be lower, as the film itself can trap further carriers. A bond is any contact within 0.45 Å of the covalent radii's sum that no third atom bridges at over 80°. Formation energies have the Fermi level at the method's own valence edge, and exchange atoms with graphite. They leave out what the glass itself gained, where undoing the defect shows a gain. If the C held all the change, its formal valence would be the charge. An atom's spin or share is that in its Voronoi cell.", "charges_tried": ["+4", "+3", "+2", "+1", "0", "−1", "−2", "−3", "−4"], "site": "1 of 6", "place_angstrom": [10.91, 6.81, 4.75], "the_host_cells_atoms_by_number_of_bonds_in_r2scan": {"Al": {"4": 7, "5": 19, "6": 2}, "Hf": {"5": 1, "6": 4, "7": 8, "8": 1}, "O": {"2": 2, "3": 48, "4": 20}}, "structure_before_relaxing_made_from_the_r2scan_host": {"lattice_angstrom": [[10.701, 0.429, -0.087], [0.432, 10.55, 0.058], [-0.091, 0.06, 11.03]], "positions_angstrom": {"Al1": [8.18, 1.33, 3.96], "Al2": [1.84, 8.14, 5.42], "Al3": [6.03, 7.65, 1.26], "Al4": [7.5, 6.1, 3.25], "Al5": [4.05, 1.26, 1.24], "Al6": [1.04, 1.0, 4.58], "Al7": [5.02, 3.07, 10.17], "Al8": [5.67, 1.06, 7.17], "Al9": [3.54, 5.79, 11.49], "Al10": [9.41, 4.62, 0.32], "Al11": [4.93, 4.91, 3.36], "Al12": [7.87, 7.43, 9.69], "Al13": [9.04, 1.75, 6.68], "Al14": [6.92, 3.25, 7.72], "Al15": [5.75, 8.58, 8.24], "Al16": [3.57, 0.97, 8.9], "Al17": [7.53, 7.32, 6.59], "Al18": [1.52, 2.68, 6.97], "Al19": [4.56, 9.72, 5.93], "Al20": [3.55, 9.8, 3.42], "Al21": [8.38, 9.15, 2.15], "Al22": [6.75, 5.09, 10.49], "Al23": [5.56, 7.41, 4.66], "Al24": [1.27, 4.99, 5.55], "Al25": [7.17, 3.0, 2.05], "Al26": [10.53, 2.21, 2.16], "Al27": [9.54, 9.46, 4.95], "Al28": [5.02, 1.67, 4.08], "Hf29": [1.59, 10.29, 7.63], "Hf30": [3.28, 8.94, -0.15], "Hf31": [6.68, 10.73, 10.71], "Hf32": [8.6, 4.65, 5.59], "Hf33": [10.26, 10.85, 10.45], "Hf34": [10.01, 4.77, 8.39], "Hf35": [0.98, 8.99, 2.26], "Hf36": [10.34, 6.63, 2.71], "Hf37": [1.98, 3.88, 2.41], "Hf38": [4.54, 4.37, 6.23], "Hf39": [2.85, 7.07, 8.22], "Hf40": [10.35, 7.93, 7.48], "Hf41": [1.39, 2.87, 10.62], "Hf42": [0.49, 6.99, 10.68], "O43": [7.77, 4.12, 0.75], "O44": [2.21, -0.12, 9.38], "O45": [5.91, 6.91, 2.87], "O46": [2.28, 8.47, 3.8], "O47": [3.92, 5.57, 7.66], "O48": [8.78, 2.19, 2.43], "O49": [4.36, 7.45, 0.81], "O50": [1.09, 3.23, 8.57], "O51": [11.25, 6.41, 8.71], "O52": [6.91, 9.18, 9.52], "O53": [6.84, 9.27, 1.28], "O54": [7.34, 1.5, 7.35], "O55": [7.25, 6.62, 4.98], "O56": [9.96, 6.26, 0.68], "O57": [0.4, 1.39, 6.24], "O58": [4.9, 4.82, 10.82], "O59": [1.22, 8.4, 8.51], "O60": [2.63, 2.28, 1.32], "O61": [0.47, 9.01, 6.15], "O62": [5.11, 2.75, 7.21], "O63": [5.61, 2.14, 0.77], "O64": [2.95, 10.68, 4.95], "O65": [8.56, 2.8, 5.08], "O66": [6.7, 4.52, 6.45], "O67": [4.15, 0.7, 2.89], "O68": [4.6, 5.9, 4.83], "O69": [1.1, 2.42, 3.57], "O70": [1.18, 7.02, 1.69], "O71": [2.02, 4.62, 0.33], "O72": [8.42, 10.05, 3.61], "O73": [3.07, 8.68, 6.64], "O74": [6.48, 3.74, 9.33], "O75": [4.26, 8.16, 9.1], "O76": [5.04, 10.22, 7.71], "O77": [9.79, 9.53, 1.17], "O78": [8.03, 0.95, 10.65], "O79": [5.19, 0.65, 5.5], "O80": [3.66, 5.06, 2.17], "O81": [6.91, 6.78, 0.01], "O82": [4.58, 10.53, 11.15], "O83": [8.78, 3.42, 7.53], "O84": [1.17, 5.21, 3.82], "O85": [10.11, 3.74, 10.13], "O86": [3.32, 2.5, 9.88], "O87": [9.06, 6.25, 7.04], "O88": [5.36, 1.34, 9.22], "O89": [10.69, 4.52, 6.23], "O90": [0.11, 0.19, 3.27], "O91": [10.96, 1.52, 0.46], "O92": [6.58, 1.87, 3.36], "O93": [1.4, 6.61, 6.29], "O94": [8.47, 5.59, 9.7], "O95": [8.94, 0.54, 5.42], "O96": [8.76, 8.59, 6.32], "O97": [2.52, 6.86, 10.29], "O98": [2.85, 9.69, 1.76], "O99": [2.57, 1.3, 7.43], "O100": [10.47, 8.35, 3.78], "O101": [6.9, 7.16, 8.23], "O102": [4.43, 3.36, 4.22], "O103": [6.62, 4.52, 2.99], "O104": [9.51, 8.24, 9.44], "O105": [2.5, 3.84, 6.05], "O106": [8.4, 7.4, 2.43], "O107": [5.84, 8.25, 6.37], "O108": [10.1, 0.73, 8.36], "O109": [1.08, 8.97, 11.05], "O110": [10.76, 3.94, 1.51], "O111": [9.09, 5.32, 3.73], "O112": [4.79, 8.92, 4.29], "C113": [10.91, 6.81, 4.75]}}, "gap_in_hse06_ev": 5.98, "gap_in_r2scan_ev": 4.72, "levels": [{"charges": "+4/+3", "above_valence_edge_in_hse06_ev": 3.58, "below_conduction_edge_in_hse06_ev": 2.4, "above_valence_edge_in_r2scan_ev": 2.62}, {"charges": "+3/+2", "above_valence_edge_in_hse06_ev": 1.64, "below_conduction_edge_in_hse06_ev": 4.34, "above_valence_edge_in_r2scan_ev": 0.77}, {"charges": "+2/+1", "above_valence_edge_in_hse06_ev": 3.99, "below_conduction_edge_in_hse06_ev": 1.99, "above_valence_edge_in_r2scan_ev": 2.87}, {"charges": "+1/0", "above_valence_edge_in_hse06_ev": 3.2, "below_conduction_edge_in_hse06_ev": 2.78, "above_valence_edge_in_r2scan_ev": 2.22}, {"charges": "0/−1", "above_valence_edge_in_hse06_ev": 3.96, "below_conduction_edge_in_hse06_ev": 2.02, "above_valence_edge_in_r2scan_ev": 3.04}, {"charges": "−1/−2", "above_valence_edge_in_hse06_ev": 3.82, "below_conduction_edge_in_hse06_ev": 2.16, "above_valence_edge_in_r2scan_ev": 3.05}, {"charges": "−2/−3", "above_valence_edge_in_hse06_ev": 4.54, "below_conduction_edge_in_hse06_ev": 1.44, "above_valence_edge_in_r2scan_ev": 3.45}, {"charges": "−3/−4", "above_valence_edge_in_hse06_ev": 3.85, "below_conduction_edge_in_hse06_ev": 2.13, "above_valence_edge_in_r2scan_ev": 3.03}, {"charges": "+4/+2", "above_valence_edge_in_hse06_ev": 2.61, "below_conduction_edge_in_hse06_ev": 3.37, "above_valence_edge_in_r2scan_ev": 1.7}, {"charges": "+2/0", "above_valence_edge_in_hse06_ev": 3.59, "below_conduction_edge_in_hse06_ev": 2.39, "above_valence_edge_in_r2scan_ev": 2.55}, {"charges": "0/−2", "above_valence_edge_in_hse06_ev": 3.89, "below_conduction_edge_in_hse06_ev": 2.09, "above_valence_edge_in_r2scan_ev": 3.05}, {"charges": "−2/−4", "above_valence_edge_in_hse06_ev": 4.19, "below_conduction_edge_in_hse06_ev": 1.79, "above_valence_edge_in_r2scan_ev": 3.24}], "vertical_levels": [{"from_charge": "+3", "to_charge": "+4", "above_valence_edge_in_hse06_ev": 0.9, "below_conduction_edge_in_hse06_ev": 5.08}, {"from_charge": "+3", "to_charge": "+2", "above_valence_edge_in_hse06_ev": 4.47, "below_conduction_edge_in_hse06_ev": 1.51}, {"from_charge": "+2", "to_charge": "+3", "above_valence_edge_in_hse06_ev": -0.31, "below_conduction_edge_in_hse06_ev": 6.28, "notes_on_hse06": ["Here it lies within the valence band."]}, {"from_charge": "+2", "to_charge": "+1", "above_valence_edge_in_hse06_ev": 5.71, "below_conduction_edge_in_hse06_ev": 0.27}, {"from_charge": "+1", "to_charge": "+2", "above_valence_edge_in_hse06_ev": 1.49, "below_conduction_edge_in_hse06_ev": 4.49}, {"from_charge": "+1", "to_charge": "0", "above_valence_edge_in_hse06_ev": 5.35, "below_conduction_edge_in_hse06_ev": 0.63}, {"from_charge": "0", "to_charge": "+1", "above_valence_edge_in_hse06_ev": 1.21, "below_conduction_edge_in_hse06_ev": 4.77}, {"from_charge": "0", "to_charge": "−1", "above_valence_edge_in_hse06_ev": 5.52, "below_conduction_edge_in_hse06_ev": 0.46}, {"from_charge": "−1", "to_charge": "0", "above_valence_edge_in_hse06_ev": 2.13, "below_conduction_edge_in_hse06_ev": 3.85}, {"from_charge": "−1", "to_charge": "−2", "above_valence_edge_in_hse06_ev": 5.71, "below_conduction_edge_in_hse06_ev": 0.27}, {"from_charge": "−2", "to_charge": "−1", "above_valence_edge_in_hse06_ev": 1.79, "below_conduction_edge_in_hse06_ev": 4.19}, {"from_charge": "−3", "to_charge": "−2", "above_valence_edge_in_hse06_ev": 2.16, "below_conduction_edge_in_hse06_ev": 3.82}, {"from_charge": "−3", "to_charge": "−4", "above_valence_edge_in_hse06_ev": 5.5, "below_conduction_edge_in_hse06_ev": 0.48}, {"from_charge": "−4", "to_charge": "−3", "above_valence_edge_in_hse06_ev": 2.37, "below_conduction_edge_in_hse06_ev": 3.61}], "u_by_charge_in_hse06_ev": {"+3": -1.93, "+2": 2.34, "+1": -0.79, "0": 0.76, "−1": -0.14, "−2": 0.72, "−3": -0.69}, "gained_by_the_glass_itself_in_r2scan_ev": 0.03, "states_in_hse06": [{"charge": "+4", "unpaired_electrons": 0, "lowest_of_the_charges_tried_at_fermi_levels": "below 2.61 eV", "formation_energy_in_r2scan_ev": -4.03, "correction_included_in_hse06_ev": 1.92, "bonds_of_the_added_C": "O at 1.24, O at 1.25, O at 1.34 Å", "unpaired_electrons_tried_in_either_method": [0], "starts": {"HSE06": 1, "r²SCAN": 14}, "largest_force_ev_per_angstrom": 0.044, "relaxed_positions_of_atoms_that_moved_over_0.15_angstrom": {"Al1": [8.13, 1.46, 3.85], "Al2": [2.32, 8.73, 5.32], "Al5": [4.02, 1.42, 1.17], "Al6": [0.6, 1.0, 4.58], "Al8": [5.44, 1.11, 7.29], "Al10": [9.3, 4.69, 0.17], "Al13": [8.89, 1.71, 6.7], "Al15": [5.97, 8.67, 8.66], "Al16": [3.58, 0.83, 9.44], "Al17": [7.63, 7.42, 6.45], "Al18": [2.2, 2.42, 7.28], "Al19": [4.96, 9.54, 6.03], "Al20": [3.6, 10.01, 3.3], "Al21": [8.3, 9.28, 2.32], "Al23": [5.46, 7.39, 4.48], "Al24": [1.14, 3.79, 5.3], "Al25": [7.0, 3.06, 1.95], "Al26": [10.16, 2.08, 1.64], "Al27": [9.78, 9.59, 4.98], "Hf29": [1.71, 10.29, 7.73], "Hf30": [3.2, 8.86, -0.01], "Hf31": [6.78, 10.83, 10.87], "Hf33": [10.13, 10.62, 10.14], "Hf34": [10.09, 4.7, 8.23], "Hf35": [0.75, 9.15, 2.12], "Hf36": [10.23, 6.75, 2.69], "Hf39": [3.06, 7.22, 8.32], "Hf42": [0.55, 6.83, 10.69], "O44": [2.03, -0.1, 9.59], "O45": [6.01, 7.07, 2.85], "O46": [-0.15, 8.18, 3.72], "O47": [4.05, 5.78, 7.59], "O48": [8.54, 2.16, 2.22], "O50": [1.21, 3.04, 8.58], "O52": [7.11, 9.17, 9.88], "O53": [6.76, 9.4, 1.46], "O54": [7.18, 1.47, 7.2], "O55": [7.41, 6.4, 4.96], "O57": [1.08, 1.37, 6.32], "O60": [2.46, 2.19, 1.43], "O61": [0.72, 8.88, 6.14], "O62": [5.01, 2.83, 7.36], "O64": [2.26, 10.23, 4.43], "O65": [8.37, 2.73, 5.08], "O69": [1.16, 2.67, 3.98], "O72": [8.46, 10.19, 3.81], "O73": [3.29, 8.88, 6.79], "O75": [4.36, 8.35, 9.29], "O76": [5.62, 9.96, 7.62], "O77": [9.61, 9.68, 1.16], "O78": [8.08, 1.03, 10.43], "O79": [4.85, 0.69, 5.53], "O84": [1.23, 5.3, 4.21], "O86": [3.35, 2.45, 10.19], "O89": [10.47, 4.36, 6.17], "O90": [0.04, 0.49, 2.9], "O91": [10.83, 1.41, 0.11], "O93": [2.27, 7.22, 4.39], "O95": [9.65, 0.8, 5.23], "O96": [8.95, 8.66, 6.25], "O98": [2.78, 9.49, 1.88], "O99": [3.1, 1.01, 7.74], "O100": [12.04, 6.74, 6.1], "O101": [7.05, 7.4, 8.15], "O105": [2.59, 3.74, 6.24], "O107": [6.12, 8.23, 5.86], "O108": [10.02, 0.64, 8.11], "O110": [10.75, 3.75, 1.43], "O111": [9.16, 5.27, 3.58], "O112": [4.28, 8.82, 4.39], "C113": [12.33, 6.75, 4.88]}}, {"charge": "+3", "unpaired_electrons": 1, "carriers": "on or beside the defect", "formation_energy_in_r2scan_ev": -1.41, "correction_included_in_hse06_ev": 1.11, "bonds_of_the_added_C": "O at 1.29, O at 1.33, O at 1.41, Hf at 2.53 Å", "atoms_with_most_spin": [{"atom": "C113", "spin": 0.47}, {"atom": "O93", "spin": 0.12, "from_the_added_atom_angstrom": 1.3, "bonds": "C at 1.29, Al at 1.74 Å"}, {"atom": "O100", "spin": 0.11, "from_the_added_atom_angstrom": 1.3, "bonds": "C at 1.33, Hf at 2.13 Å"}, {"atom": "Hf36", "spin": 0.1, "from_the_added_atom_angstrom": 2.5, "bonds": "O at 2.01, O at 2.04, O at 2.07, O at 2.10, O at 2.11, O at 2.38, C at 2.53 Å"}], "other_minima": [{"uncorrected_energy_over_this_in_hse06_ev": 0.16, "unpaired_electrons": 1}], "unpaired_electrons_tried_in_either_method": [1], "starts": {"HSE06": 2, "r²SCAN": 26}, "largest_force_ev_per_angstrom": 0.017, "relaxed_positions_of_atoms_that_moved_over_0.15_angstrom": {"Al1": [8.11, 1.47, 3.86], "Al2": [2.34, 8.7, 5.29], "Al5": [4.01, 1.45, 1.16], "Al6": [0.63, 1.01, 4.6], "Al8": [5.42, 1.13, 7.3], "Al12": [8.04, 7.45, 9.73], "Al13": [8.88, 1.72, 6.71], "Al15": [6.01, 8.69, 8.67], "Al16": [3.59, 0.82, 9.46], "Al17": [7.64, 7.41, 6.47], "Al18": [2.17, 2.41, 7.29], "Al19": [4.96, 9.54, 6.04], "Al20": [3.63, 10.02, 3.31], "Al21": [8.34, 9.28, 2.36], "Al23": [5.5, 7.39, 4.5], "Al24": [1.16, 3.88, 5.3], "Al25": [7.0, 3.08, 1.96], "Al26": [10.15, 2.06, 1.63], "Al27": [9.78, 9.63, 4.99], "Hf29": [1.71, 10.26, 7.72], "Hf30": [3.22, 8.85, 0.01], "Hf31": [6.8, 10.85, 10.9], "Hf33": [10.09, 10.57, 10.13], "Hf34": [10.09, 4.68, 8.26], "Hf35": [0.76, 9.21, 2.08], "Hf36": [10.32, 6.81, 2.8], "Hf39": [3.11, 7.25, 8.34], "Hf40": [10.54, 7.78, 7.3], "Hf41": [1.26, 2.79, 10.65], "Hf42": [0.54, 6.83, 10.7], "O44": [2.07, -0.15, 9.57], "O45": [6.04, 7.08, 2.86], "O46": [-0.2, 8.33, 3.66], "O47": [4.04, 5.79, 7.59], "O48": [8.54, 2.16, 2.23], "O50": [1.21, 3.02, 8.61], "O52": [7.13, 9.2, 9.9], "O53": [6.79, 9.41, 1.48], "O54": [7.17, 1.47, 7.2], "O55": [7.4, 6.41, 4.97], "O56": [10.02, 6.2, 0.81], "O57": [1.1, 1.32, 6.35], "O59": [1.35, 8.3, 8.44], "O60": [2.44, 2.18, 1.46], "O61": [0.74, 8.9, 6.12], "O62": [5.02, 2.86, 7.38], "O64": [2.3, 10.24, 4.45], "O65": [8.34, 2.74, 5.1], "O69": [1.19, 2.66, 4.03], "O72": [8.42, 10.22, 3.85], "O73": [3.3, 8.88, 6.78], "O75": [4.42, 8.35, 9.32], "O76": [5.62, 9.97, 7.63], "O77": [9.6, 9.74, 1.15], "O78": [8.08, 1.06, 10.41], "O79": [4.85, 0.7, 5.53], "O84": [1.32, 5.19, 4.04], "O86": [3.37, 2.43, 10.25], "O89": [10.48, 4.29, 6.18], "O90": [0.05, 0.52, 2.93], "O91": [10.83, 1.37, 0.13], "O93": [2.25, 7.23, 4.38], "O95": [9.65, 0.82, 5.24], "O96": [8.98, 8.63, 6.23], "O98": [2.8, 9.52, 1.88], "O99": [3.13, 1.04, 7.76], "O100": [11.78, 6.68, 5.96], "O101": [7.08, 7.42, 8.18], "O104": [9.65, 8.3, 9.54], "O105": [2.59, 3.74, 6.28], "O106": [8.46, 7.52, 2.53], "O107": [6.13, 8.23, 5.89], "O108": [10.02, 0.62, 8.12], "O110": [10.75, 3.72, 1.43], "O112": [4.32, 8.83, 4.39], "C113": [12.03, 6.84, 4.67]}}, {"charge": "+2", "unpaired_electrons": 0, "carriers": "on or beside the defect", "lowest_of_the_charges_tried_at_fermi_levels": "above 2.61 eV and below 3.59 eV", "formation_energy_in_r2scan_ev": -0.63, "correction_included_in_hse06_ev": 0.5, "bonds_of_the_added_C": "O at 1.26, O at 1.31, Al at 2.05 Å", "other_minima": [{"uncorrected_energy_over_this_in_hse06_ev": 0.28, "unpaired_electrons": 0}], "unpaired_electrons_tried_in_either_method": [0, 2], "starts": {"HSE06": 2, "r²SCAN": 45}, "largest_force_ev_per_angstrom": 0.042, "relaxed_positions_of_atoms_that_moved_over_0.15_angstrom": {"Al2": [2.18, 8.66, 5.37], "Al5": [3.99, 1.38, 1.19], "Al6": [0.64, 1.05, 4.58], "Al8": [5.5, 1.09, 7.27], "Al10": [9.35, 4.67, 0.19], "Al11": [4.86, 4.78, 3.37], "Al15": [5.91, 8.64, 8.65], "Al16": [3.58, 0.88, 9.41], "Al17": [7.61, 7.41, 6.48], "Al18": [2.1, 2.42, 7.17], "Al19": [4.89, 9.52, 6.06], "Al20": [3.59, 9.97, 3.33], "Al21": [8.31, 9.25, 2.34], "Al23": [5.49, 7.36, 4.52], "Al24": [1.28, 4.17, 5.14], "Al25": [7.01, 3.06, 1.97], "Al26": [10.13, 2.06, 1.59], "Al27": [9.76, 9.59, 5.01], "Hf29": [1.73, 10.28, 7.76], "Hf30": [3.18, 8.86, -0.04], "Hf31": [6.75, 10.82, 10.89], "Hf33": [10.1, 10.6, 10.13], "Hf34": [10.15, 4.71, 8.19], "Hf35": [0.76, 9.21, 2.14], "Hf37": [1.88, 3.73, 2.33], "Hf39": [2.98, 7.14, 8.32], "Hf41": [1.27, 2.77, 10.58], "O44": [2.03, -0.01, 9.63], "O45": [6.01, 7.09, 2.87], "O46": [-0.08, 8.23, 3.77], "O47": [4.14, 5.8, 7.64], "O48": [8.53, 2.13, 2.22], "O50": [1.21, 3.07, 8.53], "O51": [11.12, 6.38, 8.85], "O52": [7.01, 9.15, 9.91], "O53": [6.75, 9.4, 1.48], "O54": [7.25, 1.45, 7.19], "O55": [7.38, 6.45, 4.97], "O57": [1.0, 1.28, 6.35], "O60": [2.39, 2.04, 1.34], "O61": [0.63, 8.91, 6.23], "O64": [2.2, 10.14, 4.42], "O65": [8.4, 2.76, 5.07], "O69": [1.35, 2.63, 4.07], "O70": [1.15, 7.17, 1.76], "O72": [8.44, 10.17, 3.83], "O73": [3.22, 8.93, 6.79], "O75": [4.29, 8.36, 9.26], "O76": [5.58, 9.97, 7.65], "O77": [9.61, 9.71, 1.2], "O78": [8.03, 1.0, 10.41], "O79": [4.87, 0.66, 5.53], "O80": [3.63, 4.88, 2.15], "O84": [0.99, 5.02, 3.54], "O85": [10.12, 3.84, 10.0], "O86": [3.37, 2.5, 10.13], "O89": [10.58, 4.44, 6.09], "O90": [0.06, 0.56, 2.9], "O91": [10.77, 1.39, 0.07], "O93": [2.17, 6.99, 4.77], "O95": [9.62, 0.8, 5.18], "O96": [8.9, 8.69, 6.29], "O98": [2.8, 9.49, 1.87], "O99": [3.06, 1.06, 7.71], "O100": [12.24, 6.99, 6.71], "O101": [7.04, 7.39, 8.19], "O103": [6.53, 4.58, 2.87], "O104": [9.57, 8.36, 9.53], "O105": [2.66, 3.71, 6.22], "O106": [8.45, 7.52, 2.55], "O107": [6.06, 8.2, 5.95], "O108": [9.98, 0.64, 8.11], "O110": [10.73, 3.69, 1.35], "O111": [9.08, 5.27, 3.58], "O112": [4.29, 8.78, 4.4], "C113": [12.46, 6.55, 5.49]}}, {"charge": "+1", "unpaired_electrons": 1, "carriers": "on or beside the defect", "formation_energy_in_r2scan_ev": 2.24, "correction_included_in_hse06_ev": 0.17, "bonds_of_the_added_C": "O at 1.32, O at 1.48, Al at 2.03, Hf at 2.70 Å", "atoms_with_most_spin": [{"atom": "C113", "spin": 0.53}, {"atom": "O100", "spin": 0.19, "from_the_added_atom_angstrom": 1.3, "bonds": "C at 1.32, Hf at 2.17, Al at 2.30 Å"}], "other_minima": [{"uncorrected_energy_over_this_in_hse06_ev": 0.05, "unpaired_electrons": 1}], "unpaired_electrons_tried_in_either_method": [1], "starts": {"HSE06": 2, "r²SCAN": 43}, "largest_force_ev_per_angstrom": 0.035, "relaxed_positions_of_atoms_that_moved_over_0.15_angstrom": {"Al1": [8.08, 1.53, 4.09], "Al2": [1.66, 8.04, 5.43], "Al4": [7.61, 6.29, 3.3], "Al5": [4.02, 1.02, 1.14], "Al11": [4.94, 4.77, 3.27], "Al12": [7.78, 7.46, 9.86], "Al13": [8.96, 1.56, 7.1], "Al15": [5.67, 8.41, 8.21], "Al16": [3.51, 0.87, 9.17], "Al17": [7.2, 6.66, 6.87], "Al18": [1.99, 2.47, 7.01], "Al19": [4.32, 10.01, 5.88], "Al20": [3.59, 9.63, 3.4], "Al21": [8.35, 9.47, 2.29], "Al24": [1.47, 4.9, 5.51], "Al25": [7.47, 3.3, 2.3], "Al27": [9.24, 9.65, 5.22], "Al28": [5.01, 1.59, 3.81], "Hf34": [10.14, 4.74, 8.27], "Hf36": [10.65, 6.03, 2.56], "Hf37": [2.43, 3.66, 2.41], "Hf38": [4.64, 4.72, 6.57], "Hf39": [2.67, 7.05, 8.19], "Hf40": [10.02, 8.03, 7.6], "O44": [1.89, 0.08, 9.5], "O45": [6.19, 7.3, 2.96], "O46": [2.13, 8.49, 3.85], "O47": [3.82, 5.48, 8.13], "O48": [8.93, 2.35, 2.68], "O50": [1.17, 3.1, 8.42], "O52": [6.75, 9.05, 9.61], "O55": [7.39, 6.54, 5.04], "O57": [0.78, 1.33, 6.25], "O59": [1.08, 8.4, 8.58], "O60": [2.61, 2.02, 1.2], "O61": [0.27, 8.87, 6.22], "O62": [5.23, 2.93, 7.09], "O63": [5.44, 1.9, 0.5], "O64": [3.07, 10.74, 4.74], "O65": [7.95, 3.05, 5.01], "O66": [6.81, 4.85, 6.78], "O67": [4.33, 0.38, 2.71], "O68": [4.71, 5.68, 4.74], "O70": [1.03, 7.05, 1.72], "O71": [2.22, 4.47, 0.37], "O72": [8.2, 10.3, 3.81], "O73": [2.83, 8.88, 6.63], "O75": [4.03, 8.33, 8.99], "O76": [5.45, 9.88, 7.26], "O77": [9.74, 9.86, 1.28], "O78": [8.02, 0.97, 10.42], "O79": [5.04, 0.91, 5.4], "O80": [3.76, 5.27, 2.13], "O81": [7.05, 6.7, 0.27], "O82": [4.45, 10.47, 10.86], "O84": [1.53, 4.97, 3.75], "O85": [10.27, 3.82, 10.06], "O88": [5.26, 1.14, 8.97], "O89": [10.69, 4.66, 6.07], "O91": [10.89, 1.67, 0.49], "O92": [6.56, 2.02, 3.14], "O93": [1.85, 6.48, 6.27], "O95": [9.04, 0.83, 5.5], "O96": [8.48, 8.76, 6.6], "O99": [2.94, 1.0, 7.44], "O100": [10.67, 7.32, 4.3], "O101": [6.76, 6.98, 8.53], "O102": [4.16, 3.16, 3.49], "O103": [6.64, 4.76, 2.91], "O104": [9.39, 8.25, 9.58], "O105": [2.73, 3.79, 6.1], "O106": [8.89, 7.76, 2.89], "O107": [5.53, 7.33, 6.57], "O110": [10.79, 4.09, 1.6], "O111": [9.05, 5.24, 3.53], "O112": [4.71, 8.83, 4.54], "C113": [9.87, 8.28, 3.86]}}, {"charge": "0", "unpaired_electrons": 0, "carriers": "on or beside the defect", "lowest_of_the_charges_tried_at_fermi_levels": "above 3.59 eV and below 3.89 eV", "formation_energy_in_r2scan_ev": 4.46, "bonds_of_the_added_C": "O at 1.28, Al at 2.05, Hf at 2.26, Hf at 2.46 Å", "other_minima": [{"uncorrected_energy_over_this_in_hse06_ev": 0.74, "unpaired_electrons": 2}], "unpaired_electrons_tried_in_either_method": [0, 2], "starts": {"HSE06": 2, "r²SCAN": 45}, "largest_force_ev_per_angstrom": 0.018, "relaxed_positions_of_atoms_that_moved_over_0.15_angstrom": {"Al1": [8.09, 1.52, 4.07], "Al4": [7.5, 6.28, 3.26], "Al5": [3.96, 1.14, 1.18], "Al7": [4.94, 3.21, 10.22], "Al11": [4.84, 4.72, 3.18], "Al13": [8.94, 1.55, 7.13], "Al15": [5.84, 8.69, 8.43], "Al16": [3.5, 0.91, 9.23], "Al17": [7.08, 6.59, 6.84], "Al18": [2.02, 2.51, 7.03], "Al19": [4.39, 10.02, 5.86], "Al20": [3.6, 9.62, 3.39], "Al21": [8.34, 9.33, 2.32], "Al23": [5.42, 7.19, 4.72], "Al24": [1.44, 4.98, 5.5], "Al25": [7.5, 3.31, 2.36], "Al27": [9.47, 9.75, 5.19], "Al28": [4.97, 1.64, 3.79], "Hf32": [8.68, 4.73, 5.47], "Hf34": [10.09, 4.73, 8.26], "Hf36": [10.47, 6.5, 2.67], "Hf37": [2.2, 3.79, 2.38], "Hf38": [4.6, 4.76, 6.57], "Hf39": [2.96, 7.18, 8.13], "Hf40": [10.14, 7.98, 7.5], "O44": [1.91, 0.08, 9.52], "O45": [5.98, 7.18, 2.93], "O47": [3.75, 5.4, 8.19], "O48": [8.95, 2.31, 2.67], "O50": [1.14, 3.09, 8.43], "O52": [6.92, 9.15, 9.77], "O53": [6.85, 9.41, 1.35], "O57": [0.84, 1.36, 6.27], "O60": [2.54, 2.11, 1.2], "O62": [5.2, 2.94, 7.14], "O63": [5.39, 2.0, 0.54], "O64": [3.05, 10.68, 4.76], "O65": [7.93, 3.09, 4.95], "O66": [6.78, 4.82, 6.8], "O67": [4.28, 0.41, 2.72], "O68": [4.57, 5.57, 4.67], "O72": [8.35, 10.26, 3.81], "O73": [3.02, 8.95, 6.7], "O75": [4.2, 8.5, 9.07], "O76": [5.64, 9.84, 7.15], "O77": [9.73, 9.74, 1.3], "O79": [5.0, 0.97, 5.39], "O80": [3.64, 5.27, 2.08], "O81": [7.01, 6.74, 0.2], "O82": [4.42, 10.55, 10.95], "O84": [1.33, 5.1, 3.75], "O88": [5.25, 1.01, 8.99], "O89": [10.67, 4.71, 6.08], "O92": [6.56, 1.98, 3.14], "O93": [1.91, 6.57, 6.26], "O95": [9.11, 0.93, 5.5], "O96": [8.71, 8.9, 6.55], "O99": [2.99, 1.03, 7.48], "O100": [10.35, 7.3, 4.72], "O101": [6.85, 7.24, 8.42], "O102": [4.06, 3.13, 3.39], "O103": [6.56, 4.72, 2.89], "O105": [2.69, 3.84, 6.08], "O106": [8.57, 7.59, 2.62], "O107": [5.25, 6.99, 6.55], "O111": [9.0, 5.24, 3.51], "O112": [4.73, 8.81, 4.55], "C113": [10.32, 8.33, 3.97]}}, {"charge": "−1", "unpaired_electrons": 1, "carriers": "on or beside the defect", "formation_energy_in_r2scan_ev": 7.5, "correction_included_in_hse06_ev": 0.09, "bonds_of_the_added_C": "O at 1.40, Al at 1.99, Hf at 2.20, Hf at 2.34 Å", "atoms_with_most_spin": [{"atom": "C113", "spin": 0.62}, {"atom": "O100", "spin": 0.14, "from_the_added_atom_angstrom": 1.4, "bonds": "C at 1.40, Al at 2.03, Hf at 2.21 Å"}], "other_minima": [{"uncorrected_energy_over_this_in_hse06_ev": 0.25, "unpaired_electrons": 1}], "unpaired_electrons_tried_in_either_method": [1, 3], "starts": {"HSE06": 2, "r²SCAN": 38}, "largest_force_ev_per_angstrom": 0.038, "relaxed_positions_of_atoms_that_moved_over_0.15_angstrom": {"Al1": [8.08, 1.52, 4.07], "Al4": [7.47, 6.27, 3.27], "Al7": [4.95, 3.21, 10.21], "Al11": [4.85, 4.75, 3.18], "Al12": [7.89, 7.44, 9.84], "Al13": [8.94, 1.54, 7.12], "Al15": [5.85, 8.71, 8.43], "Al16": [3.5, 0.91, 9.23], "Al17": [7.08, 6.62, 6.84], "Al18": [2.01, 2.5, 7.04], "Al19": [4.37, 10.03, 5.87], "Al20": [3.63, 9.63, 3.4], "Al21": [8.35, 9.3, 2.34], "Al23": [5.39, 7.21, 4.73], "Al24": [1.45, 4.98, 5.49], "Al25": [7.47, 3.28, 2.32], "Al27": [9.42, 9.72, 5.16], "Al28": [4.96, 1.66, 3.8], "Hf32": [8.69, 4.73, 5.49], "Hf34": [10.09, 4.74, 8.27], "Hf37": [2.18, 3.82, 2.37], "Hf38": [4.58, 4.77, 6.59], "Hf39": [3.01, 7.2, 8.09], "Hf40": [10.13, 8.01, 7.53], "O44": [1.91, 0.08, 9.51], "O45": [5.91, 7.13, 2.93], "O47": [3.78, 5.41, 8.23], "O48": [8.93, 2.32, 2.66], "O49": [4.45, 7.55, 0.7], "O50": [1.14, 3.09, 8.44], "O52": [6.93, 9.17, 9.76], "O53": [6.85, 9.41, 1.35], "O57": [0.84, 1.35, 6.26], "O60": [2.54, 2.12, 1.21], "O61": [0.44, 9.04, 6.3], "O62": [5.2, 2.96, 7.16], "O63": [5.41, 2.02, 0.54], "O64": [3.1, 10.76, 4.73], "O65": [7.95, 3.09, 4.96], "O66": [6.78, 4.84, 6.8], "O67": [4.31, 0.43, 2.71], "O68": [4.58, 5.57, 4.68], "O72": [8.29, 10.27, 3.8], "O73": [2.97, 8.94, 6.63], "O75": [4.21, 8.53, 9.05], "O76": [5.62, 9.86, 7.15], "O77": [9.73, 9.75, 1.31], "O79": [5.01, 0.99, 5.41], "O80": [3.64, 5.29, 2.07], "O81": [6.99, 6.75, 0.17], "O82": [4.42, 10.57, 10.95], "O84": [1.33, 5.09, 3.74], "O88": [5.26, 1.03, 9.0], "O89": [10.69, 4.71, 6.1], "O92": [6.55, 2.0, 3.15], "O93": [2.06, 6.5, 6.28], "O95": [9.08, 0.9, 5.49], "O96": [8.67, 8.86, 6.54], "O99": [3.0, 1.03, 7.47], "O100": [10.77, 7.46, 4.77], "O101": [6.86, 7.26, 8.41], "O102": [4.06, 3.16, 3.38], "O103": [6.58, 4.7, 2.9], "O105": [2.7, 3.82, 6.09], "O106": [8.45, 7.53, 2.49], "O107": [5.22, 7.01, 6.58], "O110": [10.88, 3.89, 1.39], "O112": [4.8, 8.86, 4.55], "C113": [10.36, 8.49, 3.91]}}, {"charge": "−2", "unpaired_electrons": 0, "carriers": "on or beside the defect", "lowest_of_the_charges_tried_at_fermi_levels": "above 3.89 eV and below 4.19 eV", "formation_energy_in_r2scan_ev": 10.55, "correction_included_in_hse06_ev": 0.38, "bonds_of_the_added_C": "O at 1.51, Al at 1.94, Al at 1.97, Hf at 2.16 Å", "other_minima": [{"uncorrected_energy_over_this_in_hse06_ev": 0.25, "unpaired_electrons": 0}], "unpaired_electrons_tried_in_either_method": [0, 2], "starts": {"HSE06": 2, "r²SCAN": 37}, "largest_force_ev_per_angstrom": 0.047, "relaxed_positions_of_atoms_that_moved_over_0.15_angstrom": {"Al1": [8.06, 1.48, 4.06], "Al2": [1.91, 8.25, 5.34], "Al4": [7.46, 6.26, 3.28], "Al5": [3.95, 1.13, 1.16], "Al6": [1.06, 0.83, 4.62], "Al7": [4.93, 3.21, 10.23], "Al8": [5.43, 1.17, 7.15], "Al11": [4.85, 4.76, 3.15], "Al12": [7.94, 7.46, 9.83], "Al13": [8.85, 1.51, 7.11], "Al15": [5.82, 8.66, 8.36], "Al16": [3.5, 0.95, 9.25], "Al17": [7.1, 6.58, 6.83], "Al18": [2.04, 2.56, 7.06], "Al19": [4.41, 10.05, 5.83], "Al20": [3.71, 9.66, 3.34], "Al21": [8.4, 9.28, 2.26], "Al23": [5.44, 7.24, 4.74], "Al25": [7.44, 3.24, 2.29], "Al27": [9.81, 9.75, 4.95], "Al28": [4.95, 1.67, 3.79], "Hf34": [10.05, 4.64, 8.28], "Hf37": [2.12, 3.77, 2.44], "Hf38": [4.48, 4.86, 6.57], "Hf39": [2.94, 7.25, 7.98], "Hf40": [10.4, 7.75, 7.46], "O44": [1.9, 0.14, 9.5], "O45": [5.92, 7.13, 2.91], "O46": [2.43, 8.42, 3.7], "O47": [3.79, 5.49, 8.26], "O48": [8.93, 2.33, 2.67], "O50": [1.15, 3.1, 8.48], "O51": [11.05, 6.25, 8.91], "O52": [6.88, 9.18, 9.72], "O54": [7.14, 1.5, 7.42], "O57": [0.89, 1.46, 6.29], "O60": [2.54, 2.13, 1.23], "O61": [0.84, 9.65, 5.67], "O62": [5.11, 3.01, 7.15], "O63": [5.4, 2.02, 0.55], "O64": [3.14, 10.76, 4.67], "O65": [7.8, 3.04, 4.95], "O66": [6.72, 4.84, 6.79], "O67": [4.37, 0.43, 2.68], "O68": [4.73, 5.57, 4.66], "O72": [8.5, 10.23, 3.72], "O73": [3.04, 9.03, 6.65], "O75": [4.19, 8.52, 9.04], "O76": [5.62, 9.9, 7.16], "O79": [5.02, 1.02, 5.39], "O80": [3.58, 5.28, 2.1], "O82": [4.44, 10.57, 10.91], "O84": [1.14, 5.08, 3.76], "O88": [5.24, 1.13, 9.02], "O89": [10.55, 4.44, 6.08], "O92": [6.54, 1.92, 3.1], "O93": [2.81, 6.59, 5.99], "O95": [9.05, 0.93, 5.48], "O96": [9.26, 8.8, 6.31], "O99": [3.05, 1.11, 7.48], "O100": [10.55, 8.49, 3.71], "O101": [6.98, 7.32, 8.36], "O102": [4.05, 3.17, 3.4], "O103": [6.58, 4.68, 2.87], "O104": [9.55, 8.26, 9.63], "O106": [8.44, 7.53, 2.52], "O107": [5.31, 7.09, 6.59], "O108": [9.97, 0.71, 8.28], "O110": [10.88, 3.81, 1.39], "O112": [4.87, 8.89, 4.53], "C113": [12.04, 7.07, 6.24]}}, {"charge": "−3", "unpaired_electrons": 1, "carriers": "on or beside the defect", "formation_energy_in_r2scan_ev": 14.0, "correction_included_in_hse06_ev": 0.88, "bonds_of_the_added_C": "Al at 2.03, Al at 2.11, Hf at 2.14, Hf at 2.30 Å", "atoms_with_most_spin": [{"atom": "C113", "spin": 0.66}], "other_minima": [{"uncorrected_energy_over_this_in_hse06_ev": 0.07, "unpaired_electrons": 1}], "unpaired_electrons_tried_in_either_method": [1], "starts": {"HSE06": 2, "r²SCAN": 34}, "largest_force_ev_per_angstrom": 0.039, "relaxed_positions_of_atoms_that_moved_over_0.15_angstrom": {"Al1": [8.06, 1.58, 4.08], "Al3": [6.1, 7.79, 1.29], "Al4": [7.48, 6.26, 3.27], "Al5": [3.95, 1.11, 1.16], "Al6": [1.05, 0.83, 4.62], "Al8": [5.47, 1.16, 7.14], "Al10": [9.54, 4.54, 0.41], "Al11": [4.84, 4.75, 3.15], "Al12": [7.93, 7.46, 9.86], "Al13": [8.91, 1.52, 7.11], "Al15": [5.87, 8.74, 8.42], "Al16": [3.51, 0.89, 9.21], "Al17": [7.0, 6.53, 6.84], "Al18": [1.97, 2.57, 7.06], "Al19": [4.4, 10.03, 5.83], "Al20": [3.65, 9.63, 3.37], "Al21": [8.51, 9.28, 2.39], "Al23": [5.41, 7.21, 4.73], "Al24": [1.38, 5.1, 5.55], "Al25": [7.46, 3.3, 2.33], "Al27": [9.74, 9.87, 4.98], "Al28": [4.94, 1.66, 3.79], "Hf31": [6.7, 10.85, 10.79], "Hf32": [8.77, 4.74, 5.5], "Hf36": [10.46, 6.81, 3.13], "Hf37": [2.14, 3.75, 2.45], "Hf38": [4.47, 4.81, 6.57], "Hf39": [3.04, 7.22, 8.04], "Hf40": [10.13, 7.8, 7.28], "Hf42": [0.44, 6.84, 10.74], "O44": [1.97, -0.04, 9.42], "O45": [5.93, 7.14, 2.93], "O47": [3.85, 5.44, 8.31], "O48": [8.93, 2.35, 2.64], "O49": [4.46, 7.52, 0.71], "O50": [1.13, 3.08, 8.52], "O51": [11.07, 6.34, 8.76], "O52": [6.9, 9.17, 9.79], "O53": [6.93, 9.41, 1.38], "O54": [7.19, 1.51, 7.37], "O56": [10.01, 6.15, 0.79], "O57": [0.86, 1.45, 6.29], "O59": [1.18, 8.28, 8.09], "O60": [2.55, 2.1, 1.22], "O61": [0.82, 9.63, 5.66], "O62": [5.12, 2.97, 7.17], "O63": [5.41, 2.0, 0.54], "O64": [3.13, 10.76, 4.69], "O65": [7.89, 3.18, 4.91], "O66": [6.68, 4.81, 6.79], "O67": [4.36, 0.42, 2.69], "O68": [4.65, 5.57, 4.65], "O70": [1.06, 7.07, 1.79], "O72": [8.37, 10.34, 3.79], "O73": [3.07, 8.96, 6.62], "O75": [4.26, 8.48, 9.06], "O76": [5.62, 9.89, 7.15], "O77": [9.73, 9.78, 1.19], "O78": [8.02, 1.01, 10.41], "O79": [5.03, 1.0, 5.39], "O80": [3.6, 5.26, 2.06], "O81": [6.98, 6.75, 0.15], "O82": [4.46, 10.54, 10.92], "O84": [1.29, 5.02, 3.77], "O87": [8.84, 6.14, 7.14], "O88": [5.27, 1.06, 9.01], "O92": [6.53, 2.01, 3.14], "O93": [2.52, 6.44, 6.17], "O95": [9.12, 1.06, 5.44], "O96": [9.02, 9.09, 6.41], "O99": [3.01, 1.1, 7.46], "O100": [10.28, 8.82, 3.52], "O101": [6.99, 7.39, 8.32], "O102": [4.05, 3.16, 3.41], "O103": [6.56, 4.72, 2.85], "O104": [9.52, 8.29, 9.75], "O105": [2.65, 3.87, 6.11], "O106": [8.46, 7.52, 2.55], "O107": [5.23, 7.03, 6.58], "O108": [10.01, 0.66, 8.26], "O110": [10.92, 3.77, 1.39], "O112": [4.84, 8.87, 4.52], "C113": [10.88, 7.27, 5.35]}}, {"charge": "−4", "unpaired_electrons": 0, "carriers": "on or beside the defect", "lowest_of_the_charges_tried_at_fermi_levels": "above 4.19 eV", "formation_energy_in_r2scan_ev": 17.04, "correction_included_in_hse06_ev": 1.58, "bonds_of_the_added_C": "Al at 1.94, Al at 2.04, Hf at 2.08, Al at 2.16, Hf at 2.21 Å", "unpaired_electrons_tried_in_either_method": [0], "starts": {"HSE06": 2, "r²SCAN": 18}, "largest_force_ev_per_angstrom": 0.024, "relaxed_positions_of_atoms_that_moved_over_0.15_angstrom": {"Al1": [8.03, 1.48, 4.07], "Al2": [1.02, 7.94, 4.93], "Al3": [6.21, 7.73, 1.35], "Al4": [7.42, 6.22, 3.32], "Al8": [5.45, 1.17, 7.18], "Al11": [4.85, 4.79, 3.18], "Al12": [7.96, 7.42, 9.82], "Al13": [8.88, 1.47, 7.11], "Al15": [5.93, 8.74, 8.42], "Al16": [3.49, 0.89, 9.24], "Al17": [7.06, 6.58, 6.83], "Al18": [1.93, 2.46, 7.04], "Al19": [4.39, 10.02, 5.88], "Al20": [3.61, 9.6, 3.42], "Al21": [8.56, 9.16, 2.41], "Al23": [5.38, 7.21, 4.77], "Al24": [1.4, 5.08, 5.65], "Al25": [7.43, 3.23, 2.28], "Al27": [9.37, 9.63, 5.07], "Al28": [4.9, 1.68, 3.82], "Hf29": [1.67, 10.14, 7.58], "Hf34": [10.07, 4.67, 8.28], "Hf38": [4.41, 4.81, 6.62], "Hf39": [3.18, 7.23, 8.0], "Hf40": [10.2, 7.9, 7.4], "O44": [1.94, -0.01, 9.47], "O45": [5.83, 7.05, 2.96], "O47": [4.09, 5.49, 8.42], "O48": [8.9, 2.28, 2.62], "O49": [4.53, 7.53, 0.73], "O50": [1.13, 3.02, 8.5], "O51": [11.13, 6.27, 8.74], "O52": [7.03, 9.21, 9.74], "O53": [6.92, 9.4, 1.37], "O54": [7.17, 1.5, 7.41], "O57": [0.81, 1.29, 6.25], "O58": [4.99, 4.8, 10.97], "O59": [1.31, 8.2, 8.39], "O60": [2.53, 2.16, 1.28], "O62": [5.13, 2.97, 7.2], "O63": [5.43, 2.01, 0.58], "O64": [3.08, 10.73, 4.74], "O65": [7.97, 3.05, 4.95], "O66": [6.75, 4.81, 6.76], "O67": [4.27, 0.45, 2.73], "O68": [4.69, 5.54, 4.71], "O72": [8.2, 10.25, 3.78], "O73": [3.15, 9.03, 6.8], "O75": [4.34, 8.54, 9.14], "O76": [5.68, 9.9, 7.16], "O77": [9.71, 9.77, 1.16], "O78": [8.01, 1.07, 10.51], "O79": [4.97, 1.02, 5.42], "O80": [3.6, 5.32, 2.1], "O82": [4.43, 10.58, 10.98], "O83": [8.77, 3.28, 7.47], "O87": [8.91, 6.14, 7.13], "O88": [5.25, 1.07, 9.05], "O90": [0.26, 0.25, 3.19], "O92": [6.5, 2.0, 3.17], "O93": [2.72, 6.15, 6.35], "O95": [9.0, 0.83, 5.48], "O96": [8.71, 8.77, 6.48], "O98": [2.9, 9.54, 1.75], "O99": [3.01, 1.08, 7.49], "O100": [11.11, 7.01, 5.83], "O101": [6.94, 7.3, 8.38], "O102": [4.03, 3.2, 3.39], "O103": [6.58, 4.66, 2.89], "O105": [2.63, 3.72, 6.09], "O106": [8.21, 7.39, 2.27], "O107": [5.25, 7.09, 6.61], "O108": [9.94, 0.61, 8.3], "O112": [4.82, 8.87, 4.55], "C113": [10.24, 8.51, 3.6]}}]}